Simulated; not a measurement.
{"series": "Guests put into the same voids of amorphous W₅₀Si₂₀N₃₀, in which only the guest changes", "guest": "Zr", "host": "amorphous W₅₀Si₂₀N₃₀", "what": "One extra Zr atom, put in turn into each cell's roomiest void and the roomiest that lies 4.5 Å or more from that, and the lowest way that was found out of the place in which it comes to rest. That can be the site of a host atom, which it has pushed away. These are single hops, often uphill or with neighbours moving too, and not a path across the film.", "method": "Plane-wave PAW DFT in our DFT code, in neutral cells at the host's own lattice, with a Gaussian smearing of 0.1 eV and no vibrational terms. r²SCAN relaxed the atoms to about 0.025 eV/Å, and ran climbing-image elastic bands to 0.06, at the one k-point (¼, ¼, ¼) and without the program's default test that a top has only one unstable direction. Its energies are single points with a search for lower electronic states, on a shifted 2×2×2 mesh, with a smooth cutoff centred on 510 eV, and are extrapolated to no smearing. PBEsol and RPBE have the same structures, scaled to the host's volume in that functional, with no relaxation or search of their own, so a very low barrier can come out negative. They start from r²SCAN's state, or for a foreign guest from V to Ni afresh, with a moment on it.", "search": "The learned potential PET-MAD-S 1.6 let the guest fall, up to six times, to any lower state that it found within 2 Å or behind a barrier under 0.3 eV. It then pulled it in up to 16 directions until it rested in a well 2 Å or more away, and relaxed up to six of those paths. r²SCAN ran up to four of the lowest. From r²SCAN's start, another learned potential then made bands to up to 32 points around the guest, and r²SCAN ran up to three of the lowest. Where r²SCAN met a lower start, both searches proposed again from there, for up to six rounds in all. r²SCAN's lowest band from the last start that moves the guest 1.8 Å or more is given, with any that ends in a well preferred. In 4 of the voids a like guest's result pointed to a much lower path or site, so its path, or its whole structure with this guest in its place, was tried too, with more rounds from any lower start. ", "definitions": "The solution energy is the cell's with the guest, less the host's and that of an atom of the guest's element. Where the host relaxed to a lower state once the guest was taken out, that state is the reference (host_settled_by_eV). The barrier is the path's top over its start, and the top over the element is the sum of those two. Any settling of the glass along the path counts in its top and end. An element's reference is its crystal, relaxed in each functional: hexagonal close-packed Zr. A rate is (kT/h) exp(−barrier/kT), with that prefactor assumed, for a guest that is already at the start. It ignores the hop back, and so is no rate of diffusion. Neighbours lie within 0.45 Å of the sum of the two covalent radii. Charges and volumes are Bader's, and are null where the program warned of unstable basins at or beside the guest, and for Be, whose charges proved erratic. Moments are Hirshfeld's, and in a host that is otherwise no magnet a small one on the cell alone may be an artefact. atoms_near lists those within 3.6 Å of the guest, by their x, y and z from it in Å. band is at the one k-point, and gives each image's distance of the guest from its start in Å, and its energy in eV. Of the other bands, an unfinished one was usually stopped as too high, so its top is no saddle, and one to no well ends under 0.05 eV below its top. band's_warnings are the program's own codes. estimated_change_at_a_relaxed_volume_eV comes from the pressures and the bulk modulus, and isn't included in any value.", "lab_check": "This missed its check. It rests on three loose measurements of Cu's activation energy, with a mark of 25% on average. The last probably includes the energy of solution, and our mean top over the element is 58% under it. We found no value that we could use for amorphous Ta–N, Ta–Si–N, Ti–Si–N, W–N or a carbide. In 32 scored cases in metallic glasses the same barrier was on average 53% off, and too low in all. So these single hops' barriers and rates shouldn't be taken for those of long-range diffusion. No solution energy was checked.", "known_errors": "Sites differ, so in nitrides and carbides a case's mean solution energy has a standard error of about 0.24 eV (34% of its typical size), and its mean barrier one of 0.23 eV (18%). In other hosts those are 0.16 eV (26%) and 0.18 eV (16%). A missed path leaves a barrier too high, and a missed site leaves a solution energy too high and usually its barrier too low. A settling of the glass that no run exposed counts as binding, and leaves a solution energy too low. The later rounds of the search lowered the first round's top by over 0.1 eV in 161 of 791 voids. In 5% of hops the motion across the top is chiefly the host's, so the barrier of the guest's own step may differ. In 15 cases, a search twice as hard from another seed moved 90 solution energies by a mean of 0.24 eV (31% of their mean size): 22 down and 14 up by over 0.1 eV, and at worst by 2.0. It moved 88 barriers by a mean of 0.29 eV (22% of their mean size): 22 down and 24 up by over 0.1 eV, and at worst by 2.5. It moved those 15 cases' mean barriers by a mean of 0.16 eV (12% of their mean size). Going from the one k-point to the mesh moved 1309 barriers of voids and vacancies by a mean of 0.05 eV (5% of their mean size), and a 3×3×3 mesh then moved 16 voids' barriers by a mean of 0.02 eV (1% of their mean size). VASP's r²SCAN, on the same structures, differed from 23 barriers by a mean of 0.005 eV (0.5% of their mean size). The test of a top's order left 13 voids' barriers unchanged, 12 of them in metallic glasses. Three more, in trial cells of nitrides, gave no comparison, as the repeat found a lower start. No larger cell was tried.", "note": "These cells have only 0.4 to 0.9 N beside each Si, against 2.2 to 3.2 in our W–Si–N glasses with more N. So fast a quench may leave too few Si–N bonds, and the effect on these values is untested.", "the_host": {"cells": "3 periodic cells with no surface, chosen from four or five for a low energy and no strong Bragg peak, though so small a cell can be partly ordered or demixed. Learned potentials quenched them from the melt (NEP89, under 1 GPa, at about 8 and 30 K/ps; PET-MAD-S 1.6 at about 200 K/ps), with springs to keep hot anions from pairing. The learned PET-MAD-S 1.6 annealed each briefly and kept whichever of 340 or more local disturbances, swaps of unlike atoms among them, lowered it, and r²SCAN relaxed it to about zero stress. Such a glass can still settle further, and a deposited film can be more porous, less pure or crystalline.", "atoms_in_a_cell": {"N": 33, "Si": 22, "W": 55}, "in_r²SCAN_without_spin": {"density_g_cm3": 13.04, "one_cell's_rough_bulk_modulus_GPa": 250, "states_at_the_Fermi_level_per_eV_and_atom": 0.35, "mean_Bader_charges_e": {"N": -1.6, "Si": 0.22, "W": 0.87}}}, "over_the_voids": {"solution_energy_eV": {"count": 6, "mean": {"r²SCAN": -1.84, "PBEsol": -1.96, "RPBE": -1.59}, "r²SCAN's_range": [-3.51, -0.09], "r²SCAN's_standard_error": 0.53, "methods'_agreement_beyond_0.05_eV": {"on_each_member's_sign": {"agree": 6, "disagree": 0}, "on_each_pair's_order": {"agree": 15, "disagree": 0}}}, "barrier_eV": {"count": 5, "mean": {"r²SCAN": 1.83, "PBEsol": 1.71, "RPBE": 1.71}, "r²SCAN's_range": [2.29], "r²SCAN's_standard_error": 0.22, "methods'_agreement_beyond_0.05_eV": {"on_each_member's_sign": {"agree": 5, "disagree": 0}, "on_each_pair's_order": {"agree": 7, "disagree": 2, "too_close_to_tell": 1}}}, "top_over_the_element_eV": {"count": 5, "mean": {"r²SCAN": -0.21, "PBEsol": -0.43, "RPBE": -0.06}, "r²SCAN's_range": [-1.36, 1.92], "r²SCAN's_standard_error": 0.64, "methods'_agreement_beyond_0.05_eV": {"on_each_member's_sign": {"agree": 5, "disagree": 0}, "on_each_pair's_order": {"agree": 7, "disagree": 2, "too_close_to_tell": 1}}}}, "voids": [{"cell": 1, "solution_energy_eV": {"PBEsol": -1.41, "RPBE": -1.15}, "barrier_eV": {"PBEsol": 1.64, "RPBE": 1.86}, "top_over_the_element_eV": {"PBEsol": 0.23, "RPBE": 0.71}, "end_over_start_eV": {"PBEsol": -1.53, "RPBE": -0.82}, "log10_of_the_hop's_rate_per_s": {"100 °C": {"r²SCAN": -14.0, "PBEsol": -9.3, "RPBE": -12.2, "spread": 4.7}, "400 °C": {"r²SCAN": -1.8, "PBEsol": 0.8, "RPBE": -0.8, "spread": 2.6}}, "in_r²SCAN": {"start's_distance_from_the_void_Å": 0.1, "at_the_start": {"neighbours": {"N": {"count": 3, "shortest_Å": 2.2, "mean_Å": 2.26}, "Si": {"count": 3, "shortest_Å": 2.67, "mean_Å": 2.7}, "W": {"count": 9, "shortest_Å": 2.71, "mean_Å": 3.07}}, "charge_e": 1.63, "volume_Å³": 11.5, "moment_μB": 0.0, "atoms_near": "N -0.06 -2.14 -0.53; N 0.36 -0.72 2.08; N 2.28 -0.50 -0.03; Si 0.08 2.40 1.15; Si -2.60 0.48 0.41; W 2.17 1.59 -0.33; W 1.32 -2.19 1.00; Si 0.68 1.35 -2.30; W -1.92 0.26 -2.03; W -2.07 -2.14 -0.05; W -0.22 -1.78 -2.53; W 1.58 0.88 2.53; W -1.56 -0.38 2.74; W 2.26 -1.18 -1.96"}, "host_atoms_displaced_over_1_Å_at_the_start": {}, "rise_in_the_cell's_pressure_on_insertion_GPa": 3.26, "estimated_change_at_a_relaxed_volume_eV": {"solution_energy": -0.17, "barrier": 0.07}, "at_the_top": {"neighbours": {"N": {"count": 2, "shortest_Å": 2.17, "mean_Å": 2.21}, "Si": {"count": 2, "shortest_Å": 2.59, "mean_Å": 2.73}, "W": {"count": 9, "shortest_Å": 2.8, "mean_Å": 3.13}}, "charge_e": 1.58, "volume_Å³": 13.4, "moment_μB": 0.0}, "moving_most_across_the_top": "W, 2.8 Å from the guest", "at_the_end": {"neighbours": {"N": {"count": 2, "shortest_Å": 2.12, "mean_Å": 2.15}, "Si": {"count": 2, "shortest_Å": 2.96, "mean_Å": 3.09}, "W": {"count": 10, "shortest_Å": 2.94, "mean_Å": 3.26}}, "charge_e": 1.77, "volume_Å³": 13.7, "moment_μB": 0.0}, "jump_Å": 2.97, "neighbours_left_behind": 8, "other_atoms_that_moved_over_1_Å": ["W 3.6", "Si 1.2", "N 1.2", "W 1.0"], "band": [[0.0, 0.0], [0.2, 0.98], [0.5, 0.47], [0.8, 1.74], [1.6, 2.04], [2.5, 0.37], [3.0, -1.0]], "other_bands'_tops_eV": ["2.14", "2.21", "1.82 (to no well)", "3.77 (unfinished)", "4.56 (unfinished)"], "moved_with_spin": false, "rise_in_the_cell's_pressure_from_start_to_top_GPa": -0.71}}, {"cell": 1, "no_barrier": "Its band didn't settle on a saddle.", "doubts": ["Some of these results are doubtful; see the notes after them."], "solution_energy_eV": {"PBEsol": -1.05, "RPBE": -0.68}, "host_settled_by_eV": {"r²SCAN": 0.62}, "in_r²SCAN": {"start's_distance_from_the_void_Å": 0.6, "at_the_start": {"neighbours": {"N": {"count": 3, "shortest_Å": 2.05, "mean_Å": 2.15}, "Si": {"count": 2, "shortest_Å": 2.7, "mean_Å": 2.71}, "W": {"count": 8, "shortest_Å": 2.7, "mean_Å": 3.13}}, "charge_e": 1.77, "volume_Å³": 11.9, "moment_μB": 0.0, "atoms_near": "N 0.90 -1.79 -0.47; N 1.95 0.80 -0.24; N -0.44 2.04 -0.89; W -1.65 -1.70 1.30; Si -2.06 -1.02 -1.42; Si -0.18 1.20 2.43; W 0.98 2.52 0.62; W -0.90 1.01 -2.67; W 2.66 -1.16 -0.88; N -2.82 -0.02 1.14; W 1.35 -2.76 1.28; W -0.34 -3.24 -0.82; W 1.22 -0.73 3.07; Si -1.85 2.83 -0.13; W 3.14 0.79 1.35; Si 1.59 0.06 -3.13"}, "host_atoms_displaced_over_1_Å_at_the_start": {"N": 1}, "rise_in_the_cell's_pressure_on_insertion_GPa": 2.3, "estimated_change_at_a_relaxed_volume_eV": {"solution_energy": -0.07}}, "notes_on_the_results": {"doubts": ["The host settled by 0.6 eV around this guest, so its cell is no longer quite the one that other guests met."]}}, {"cell": 2, "solution_energy_eV": {"r²SCAN": -2.35, "PBEsol": -2.31, "RPBE": -1.98}, "barrier_eV": {"PBEsol": 0.7, "RPBE": 1.05}, "top_over_the_element_eV": {"r²SCAN": -1.36, "PBEsol": -1.61, "RPBE": -0.93}, "end_over_start_eV": {"r²SCAN": 0.56, "PBEsol": 0.11, "RPBE": 0.65}, "log10_of_the_hop's_rate_per_s": {"100 °C": {"r²SCAN": -0.4, "PBEsol": 3.5, "RPBE": -1.3, "spread": 4.8}, "400 °C": {"r²SCAN": 5.8, "PBEsol": 7.9, "RPBE": 5.3, "spread": 2.6}}, "in_r²SCAN": {"start's_distance_from_the_void_Å": 1.7, "at_the_start": {"neighbours": {"N": {"count": 4, "shortest_Å": 2.11, "mean_Å": 2.28}, "Si": {"count": 1, "shortest_Å": 3.09, "mean_Å": 3.09}, "W": {"count": 9, "shortest_Å": 2.85, "mean_Å": 3.23}}, "charge_e": 1.9, "volume_Å³": 12.7, "moment_μB": 0.0}, "host_atoms_displaced_over_1_Å_at_the_start": {"N": 1, "Si": 1, "W": 4}, "rise_in_the_cell's_pressure_on_insertion_GPa": 1.01, "estimated_change_at_a_relaxed_volume_eV": {"solution_energy": -0.02, "barrier": 0.02}, "at_the_top": {"neighbours": {"N": {"count": 5, "shortest_Å": 2.13, "mean_Å": 2.42}, "Si": {"count": 1, "shortest_Å": 3.16, "mean_Å": 3.16}, "W": {"count": 7, "shortest_Å": 2.81, "mean_Å": 3.1}}, "charge_e": 1.91, "volume_Å³": 13.2, "moment_μB": 0.0, "atoms_near": "N 0.30 2.07 -0.39; N 0.49 -2.03 -0.52; N -1.56 -1.16 1.22; N 2.52 0.63 -0.58; W 1.08 -2.12 1.50; N -1.17 -1.13 -2.34; W -1.57 2.50 0.12; W 1.44 1.68 -2.00; W -2.77 0.41 1.04; W 2.37 -1.57 -1.37; Si -0.90 -2.64 -1.49; W 3.04 -0.32 1.15; Si -0.77 1.65 2.88; Si -1.53 1.77 -2.61; N -3.48 -0.05 -0.74; W 0.03 0.04 -3.57; N 1.00 2.08 2.75"}, "moving_most_across_the_top": "the guest", "at_the_end": {"neighbours": {"N": {"count": 5, "shortest_Å": 2.16, "mean_Å": 2.3}, "Si": {"count": 2, "shortest_Å": 2.84, "mean_Å": 2.87}, "W": {"count": 8, "shortest_Å": 2.84, "mean_Å": 3.15}}, "charge_e": 1.97, "volume_Å³": 12.0, "moment_μB": 0.0}, "jump_Å": 3.09, "neighbours_left_behind": 9, "other_atoms_that_moved_over_1_Å": ["Si 1.8", "N 1.3"], "band": [[0.0, 0.0], [0.1, 0.2], [0.3, 0.29], [0.7, 0.67], [1.4, 0.86], [1.4, 0.87], [1.0, 0.81], [1.7, 0.93], [2.3, 1.07], [2.8, 0.91], [3.1, 0.66]], "other_bands'_tops_eV": ["1.07", "1.68 (unfinished)"], "proposed_paths_that_gave_no_band": 1, "moved_with_spin": false, "rise_in_the_cell's_pressure_from_start_to_top_GPa": -0.98}}, {"cell": 2, "solution_energy_eV": {"r²SCAN": -3.51, "PBEsol": -3.61, "RPBE": -2.92}, "barrier_eV": {"r²SCAN": 2.29, "PBEsol": 2.36, "RPBE": 1.93}, "top_over_the_element_eV": {"r²SCAN": -1.23, "PBEsol": -1.25}, "end_over_start_eV": {"r²SCAN": 1.04, "PBEsol": 1.24, "RPBE": 0.83}, "log10_of_the_hop's_rate_per_s": {"100 °C": {"r²SCAN": -18.0, "PBEsol": -19.0, "RPBE": -13.1, "spread": 5.9}, "400 °C": {"r²SCAN": -4.0, "PBEsol": -4.5, "RPBE": -1.3, "spread": 3.2}}, "host_settled_by_eV": {"r²SCAN": 0.17}, "in_r²SCAN": {"start's_distance_from_the_void_Å": 1.0, "at_the_start": {"neighbours": {"N": {"count": 5, "shortest_Å": 2.19, "mean_Å": 2.29}, "Si": {"count": 1, "shortest_Å": 2.87, "mean_Å": 2.87}, "W": {"count": 13, "shortest_Å": 2.95, "mean_Å": 3.34}}, "charge_e": 2.04, "volume_Å³": 11.6, "moment_μB": 0.0}, "host_atoms_displaced_over_1_Å_at_the_start": {"N": 1, "Si": 3, "W": 2}, "rise_in_the_cell's_pressure_on_insertion_GPa": 1.2, "estimated_change_at_a_relaxed_volume_eV": {"solution_energy": 0.0, "barrier": -0.13}, "at_the_top": {"neighbours": {"N": {"count": 5, "shortest_Å": 2.1, "mean_Å": 2.3}, "W": {"count": 11, "shortest_Å": 2.79, "mean_Å": 3.28}}, "charge_e": 1.96, "volume_Å³": 12.4, "moment_μB": 0.0, "atoms_near": "N 2.04 -0.16 0.44; N -2.13 0.37 -0.05; N 0.02 0.48 -2.13; N -0.21 0.15 2.21; W 0.04 -2.74 0.55; N 1.25 2.38 0.90; W -2.20 -0.46 1.92; W 1.71 -0.82 2.36; W -2.15 0.93 -1.98; W 1.97 0.23 -2.60; W 2.82 -1.79 -0.17; W -0.39 -1.37 -3.14; W 0.77 1.88 2.84; W 3.10 1.46 0.72; W -0.43 3.50 0.49; N 0.02 3.27 -1.47"}, "moving_most_across_the_top": "the guest", "at_the_end": {"neighbours": {"N": {"count": 4, "shortest_Å": 2.11, "mean_Å": 2.22}, "Si": {"count": 1, "shortest_Å": 2.81, "mean_Å": 2.81}, "W": {"count": 9, "shortest_Å": 2.98, "mean_Å": 3.33}}, "charge_e": 2.03, "volume_Å³": 12.9, "moment_μB": 0.0}, "jump_Å": 2.02, "neighbours_left_behind": 9, "other_atoms_that_moved_over_1_Å": ["W 2.1", "Si 1.2", "Si 1.2", "N 1.1"], "band": [[0.0, 0.0], [0.1, 0.13], [0.2, 0.58], [0.3, 0.78], [0.3, 1.2], [0.5, 1.73], [0.7, 1.97], [1.0, 2.35], [1.5, 1.92], [1.8, 1.3], [2.0, 0.99]], "other_bands'_tops_eV": ["2.88", "2.92", "4.35 (unfinished)", "5.10 (unfinished)", "5.60 (unfinished)"], "moved_with_spin": false, "rise_in_the_cell's_pressure_from_start_to_top_GPa": 2.21}}, {"cell": 3, "doubts": ["Some of these results are doubtful; see the notes after them."], "solution_energy_eV": {"r²SCAN": -2.85, "PBEsol": -3.12, "RPBE": -2.61}, "barrier_eV": {"r²SCAN": 1.89, "PBEsol": 1.84, "RPBE": 1.6}, "top_over_the_element_eV": {"r²SCAN": -0.97, "PBEsol": -1.28, "RPBE": -1.01}, "end_over_start_eV": {"r²SCAN": -0.09, "PBEsol": 0.23, "RPBE": -0.05}, "log10_of_the_hop's_rate_per_s": {"100 °C": {"r²SCAN": -12.6, "PBEsol": -11.9, "RPBE": -8.7, "spread": 3.9}, "400 °C": {"r²SCAN": -1.0, "PBEsol": -0.6, "RPBE": 1.2, "spread": 2.2}}, "in_r²SCAN": {"start's_distance_from_the_void_Å": 0.6, "at_the_start": {"neighbours": {"N": {"count": 3, "shortest_Å": 2.16, "mean_Å": 2.19}, "Si": {"count": 4, "shortest_Å": 2.78, "mean_Å": 2.99}, "W": {"count": 8, "shortest_Å": 2.83, "mean_Å": 3.07}}, "charge_e": 1.74, "volume_Å³": 12.1, "moment_μB": 0.0}, "host_atoms_displaced_over_1_Å_at_the_start": {"N": 6, "Si": 1, "W": 2}, "rise_in_the_cell's_pressure_on_insertion_GPa": 2.73, "estimated_change_at_a_relaxed_volume_eV": {"solution_energy": -0.15, "barrier": -0.03}, "at_the_top": {"neighbours": {"N": {"count": 4, "shortest_Å": 2.1, "mean_Å": 2.25}, "Si": {"count": 1, "shortest_Å": 2.9, "mean_Å": 2.9}, "W": {"count": 8, "shortest_Å": 2.71, "mean_Å": 3.0}}, "charge_e": 1.81, "volume_Å³": 12.1, "moment_μB": 0.0, "atoms_near": "N -1.31 -1.61 0.29; N -0.14 1.95 1.00; N 0.38 -0.21 -2.31; N 2.33 -0.26 0.23; W 2.02 1.69 0.64; W -0.94 -1.89 -1.93; Si 1.00 -1.22 2.44; W -1.54 0.73 -2.36; W 0.15 1.10 2.83; W 0.22 -3.00 0.38; W -0.48 2.97 -0.71; W 2.56 -0.36 -1.78; W -1.42 -1.54 2.43; Si -3.06 -1.81 0.31"}, "moving_most_across_the_top": "N, 4.1 Å from the guest", "at_the_end": {"neighbours": {"N": {"count": 5, "shortest_Å": 2.24, "mean_Å": 2.37}, "Si": {"count": 1, "shortest_Å": 3.01, "mean_Å": 3.01}, "W": {"count": 8, "shortest_Å": 2.88, "mean_Å": 3.23}}, "charge_e": 1.93, "volume_Å³": 13.3, "moment_μB": 0.0}, "jump_Å": 2.9, "neighbours_left_behind": 10, "other_atoms_that_moved_over_1_Å": ["W 1.5", "N 1.2", "W 1.2", "N 1.2", "N 1.1", "Si 1.0"], "band": [[0.0, 0.0], [0.1, 0.14], [0.2, 0.81], [1.2, 1.6], [1.4, 1.84], [1.5, 0.49], [1.6, 0.61], [1.8, 0.12], [1.8, 0.36], [3.0, 1.02], [2.9, 0.16]], "band's_warnings": ["neb_end_point"], "other_bands'_tops_eV": ["2.46", "2.46", "2.46 (unfinished)"], "moved_with_spin": false, "rise_in_the_cell's_pressure_from_start_to_top_GPa": 0.32}, "notes_on_the_results": {"doubts": ["The motion across the top is chiefly that of other atoms, so the barrier of the hopping atom's own step may differ."]}}, {"cell": 3, "took_the_site_of_a_host_atom": "W", "solution_energy_eV": {"r²SCAN": -0.09, "PBEsol": -0.26, "RPBE": -0.19}, "barrier_eV": {"r²SCAN": 2.01, "PBEsol": 2.01, "RPBE": 2.1}, "top_over_the_element_eV": {"r²SCAN": 1.92, "PBEsol": 1.75, "RPBE": 1.91}, "end_over_start_eV": {"r²SCAN": -0.37, "PBEsol": -0.22, "RPBE": -0.08}, "log10_of_the_hop's_rate_per_s": {"100 °C": {"r²SCAN": -14.2, "PBEsol": -14.2, "RPBE": -15.5, "spread": 1.3}, "400 °C": {"r²SCAN": -1.9, "PBEsol": -1.9, "RPBE": -2.6, "spread": 0.7}}, "in_r²SCAN": {"start's_distance_from_the_void_Å": 2.1, "at_the_start": {"neighbours": {"N": {"count": 2, "shortest_Å": 2.19, "mean_Å": 2.27}, "Si": {"count": 1, "shortest_Å": 2.88, "mean_Å": 2.88}, "W": {"count": 10, "shortest_Å": 2.66, "mean_Å": 3.06}}, "charge_e": 1.56, "volume_Å³": 12.8, "moment_μB": 0.0, "atoms_near": "N 1.16 -0.33 -1.83; N -1.70 -0.97 1.28; W -1.10 -2.42 -0.02; W 0.84 2.63 -0.40; Si -2.47 -0.06 -1.50; W 0.64 1.85 2.13; W 2.84 0.42 0.45; W -1.40 2.23 -1.67; W -0.17 -1.76 -2.58; W -2.26 0.78 2.10; W 0.43 1.10 -2.96; W 1.86 -2.41 1.39; N -0.06 -2.90 1.69; Si -1.53 2.88 0.83; W 2.44 -1.82 -1.44; N 2.78 2.00 -0.71; Si 1.55 -0.52 3.12"}, "host_atoms_displaced_over_1_Å_at_the_start": {"N": 2, "W": 2}, "rise_in_the_cell's_pressure_on_insertion_GPa": 4.44, "estimated_change_at_a_relaxed_volume_eV": {"solution_energy": -0.38, "barrier": 0.19}, "at_the_top": {"neighbours": {"N": {"count": 2, "shortest_Å": 2.03, "mean_Å": 2.23}, "Si": {"count": 1, "shortest_Å": 2.85, "mean_Å": 2.85}, "W": {"count": 10, "shortest_Å": 2.63, "mean_Å": 2.95}}, "charge_e": 1.47, "volume_Å³": 11.9, "moment_μB": 0.0, "atoms_near": "N 0.52 -0.62 -1.86; N 1.79 1.63 0.29; W 2.30 -0.03 1.27; W 0.17 2.13 1.62; W -1.67 2.13 -0.52; W -1.48 -2.24 0.80; Si -2.82 -0.24 -0.36; W -0.51 -0.07 2.84; W 1.76 -2.18 -0.83; W -0.66 0.74 -2.77; W -0.88 -2.13 -1.91; W 1.16 -2.44 2.13; W 1.34 3.03 -1.05; N 3.38 -0.90 -0.19; N -2.38 -1.25 2.39"}, "moving_most_across_the_top": "N, 2.0 Å from the guest", "at_the_end": {"neighbours": {"N": {"count": 4, "shortest_Å": 2.27, "mean_Å": 2.35}, "Si": {"count": 1, "shortest_Å": 2.65, "mean_Å": 2.65}, "W": {"count": 10, "shortest_Å": 2.82, "mean_Å": 3.17}}, "charge_e": 1.72, "volume_Å³": 12.6, "moment_μB": 0.0}, "jump_Å": 2.5, "neighbours_left_behind": 5, "other_atoms_that_moved_over_1_Å": ["N 2.2", "W 1.7", "W 1.4", "Si 1.1"], "band": [[0.0, 0.0], [0.0, 0.22], [0.3, 1.22], [0.4, 1.04], [0.7, 1.74], [1.0, 1.72], [1.1, 1.92], [1.5, 1.55], [1.7, 0.36], [2.0, -0.32], [2.5, -0.31]], "other_bands'_tops_eV": ["3.38", "2.22 (unfinished)", "2.82 (unfinished)"], "moved_with_spin": false, "rise_in_the_cell's_pressure_from_start_to_top_GPa": -1.36}}], "run_times": ["a search for paths on the learned potential PET-MAD-S 1.6 (111 atoms): 7,649 s on 16 vCPUs (AMD EPYC).", "r²SCAN relaxations and elastic bands in our DFT code, for a guest in a void, 28 runs (111 atoms): 29 to 155 s each on one H100.", "searches for saddles and their ends with a learned potential, and not DFT, 11 runs (111 atoms): 12 to 109 s each on one shared H100.", "a search for paths on the learned potential PET-MAD-S 1.6, 7 runs (111 atoms): 1,061 to 2,404 s each on 4 vCPUs (AMD EPYC, Intel Xeon).", "searches for lower electronic states, and single points in r²SCAN, PBEsol and RPBE, in our DFT code, 9 runs (110 to 111 atoms): 28 to 94 s each on one H100.", "r²SCAN relaxation of an element's crystal in our DFT code (2 atoms): 12 s on 8 vCPUs (AMD EPYC).", "PBEsol relaxation of an element's crystal in our DFT code (2 atoms): 8 s on 8 vCPUs (AMD EPYC).", "RPBE relaxation of an element's crystal in our DFT code (2 atoms): 9 s on 8 vCPUs (AMD EPYC).", "searches for lower electronic states, and single points in r²SCAN, PBEsol and RPBE, in our DFT code, 3 runs (110 atoms): 29 to 40 s each on one H200."]}